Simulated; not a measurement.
{"formula": "Au2CuIn", "space_group": "I-4m2", "property": "optical response and colour of a metal", "method": {"name": "r²SCAN", "program": "dft", "known_error": "In our tests on 21 metals, its reflectance near 633 nm missed the measured one by 4 percentage points in the median, but by 19 to 28 in copper, TiN and AuAl₂, and in an earlier test by 38 in VN."}, "notes": ["The spectrum is that of independent particles, without local fields or spin–orbit coupling. The free electrons' damping isn't calculated, but taken as 0.1 eV. The transitions between bands are smeared by 0.1 eV, and their lifetimes, which would smooth peaks and dips, are left out.", "A reflectance is a flat surface's at normal incidence, and the colour is that of its mirror reflection in daylight. They and ε are means over polarisations. The film is free-standing and has that mean ε, and the sunlight is AM1.5G. The sphere is far smaller than the wavelength, and a value for a range is a mean over photon energy.", "r²SCAN puts the filled d bands of Au and Cu too high, so any transitions from them begin too low, in a true metal by some tenths of an eV.", "The lowest plasmon is taken as the first energy at which ε₁ rises through zero with an ε₂ under 2, or under 5 if that zero is sharp."], "values": {"unscreened_plasma_energy_of_free_electrons_eV": 7.84, "least_unscreened_plasma_energy_over_polarisations_eV": 7.23, "polarisation_of_plasmon_and_onset": "across c", "lowest_plasmon_eV": null, "interband_onset_eV": null, "reflectance_percent": {"450 nm": 64, "550 nm": 70, "633 nm": 74, "650 nm": 75}, "permittivity_at_633_nm": {"ε1": -15, "ε2": 14}, "interband_ε2": {"0.5 eV": 53, "0.75 eV": 34, "1 eV": 41, "1.25 eV": 27, "1.5 eV": 18, "2 eV": 13, "3 eV": 7.5, "5 eV": 4.4}, "plasmonic_quality_−ε1/ε2_at_633_nm": 1.1, "colour_CIELAB": {"L*": 87, "a*": 2, "b*": 4, "C*": 5}, "sunlight_absorbed_by_an_opaque_piece_percent": 23, "daylight_through_a_10_nm_film_percent": 29, "width_of_hyperbolic_range_eV": 0.0, "absorption_of_a_small_sphere_in_water_um2_per_um3": {"400 to 700 nm": 18, "700 to 1350 nm": 2.4}, "mean_interband_ε2_from_800_to_2500_nm": 35}, "structure": {"cell": {"a": 4.018, "c": 8.387}, "sites": [["Au", "2a", 0, 0, 0], ["Au", "2c", 0, 0.5, 0.25], ["Cu", "2b", 0, 0, 0.5], ["In", "2d", 0, 0.5, 0.75]], "relaxed_in": "r²SCAN", "starting_structure": "a calculated one from the Alexandria database"}, "ground_state": {"method": "r²SCAN", "program": "dft", "energy_above_hull_meV_per_atom": 60, "magnetic_order": "none"}, "notes_on_the_results": {"notes": ["The free electrons' plasma energy is 7.84 eV (8.1 across c and 7.2 along c). The plasmon is given for light polarised across c, where the crystal conducts best. That polarisation's ε₁ first rises through zero at 9.19 eV, but with an ε₂ of 2.7 that is too damped to count as a plasmon. With such a loss a zero counts only if its width is under a fifth of its energy, and this one's width is more than that energy. That polarisation has no plasmon up to 22 eV.", "Up to 8 eV, the mean ε₂ of the transitions between bands has a local peak of 60 at 0.6 eV. For light polarised across c, the ε₂ of the transitions between bands is already over 1 at 0.3 eV, the lowest energy that is looked at, so no onset is given.", "The absorption of a small sphere of it in water has no strong, clear peak between 0.5 and 5 eV, but rises to 101 μm² per μm³ by 5 eV. The sphere's plasmon needs ε₁ near −3.5 and a small ε₂."]}, "run_times": {"this_property": ["r²SCAN single point with independent-particle optics (4 atoms, 864 k-points, 57 bands, k·p interpolation between the k-points): 50 s on 4 vCPUs (Intel Xeon)."]}}